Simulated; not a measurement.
{"formula": "CsPdH3", "space_group": "P6_3/mmc", "property": "orbital make-up of the electronic states", "method": {"name": "r²SCAN, with Löwdin's projections of the states", "program": "our DFT code", "known_error": "In our tests on 61 crystals, our DFT code and VASP agreed within 0.05 eV on a centre and 1 point on a share nine times in ten, but another choice of orbitals often changes a share by 10 to 60% of itself, and typically moves a centre by 0.1 eV, or by 0.3 for an early metal's d and 0.7 for a metal's p."}, "notes": ["Our DFT code projects the states on free atoms' orbitals, made orthogonal by Löwdin's method, and our own script averages over energy, so counts and shares are approximate.", "A shell's centre is the mean energy of the middle 80% of its filled states, over all its element's atoms, and its marks are the means around their 10% and 90% points. Its count includes its share of the bonds, so a formally empty shell has one too.", "Energies are from the Fermi level, and states are counted down to −12 eV, or −17 for Cs 5p. A shell may have gaps between its marks, so its centre is a mean and needn't be a level. Weight in a distant band can pull a mark far out, and the centre too.", "Densities of states are of both spins, and are converged to about 5%, except beside narrow peaks and in dips. Those at the Fermi level are averaged over about 0.1 eV, so beside a steep edge they take in its tail.", "The empty d shell of Cs isn't projected on, though those of Ca, Sr and Ba are. So the other atoms' figures take in part of that weight, and can read up to about a fifth higher than they would beside one of those three.", "The rest of the states lies in shells that aren't named, such as most elements' outer s, or in no orbital, as between the atoms. Most metals' empty p shells aren't projected on, so their neighbours' counts and shares take in part of that weight.", "These states are calculated without spin–orbit coupling, which would split Cs 5p."], "caution": "Some of these results are doubtful; see the notes after them.", "values": {"filled_shells": {"Cs 5p": {"electrons_per_atom": 6.0, "centre_eV": -10.17, "lower_mark_eV": -10.5, "upper_mark_eV": -9.8}, "Pd 4d": {"electrons_per_atom": 9.2, "centre_eV": -3.95, "lower_mark_eV": -7.0, "upper_mark_eV": -2.2}, "H 1s": {"electrons_per_atom": 1.2, "centre_eV": -5.32, "lower_mark_eV": -8.0, "upper_mark_eV": -1.5}}, "states_at_the_fermi_level_per_eV_per_atom": 0.071, "mean_states_per_eV_per_atom_in_ranges_from_the_fermi_level": {"−1.5 to 0 eV": 0.13, "−0.3 to 0 eV": 0.067, "0 to 0.3 eV": 0.13, "0 to 1.5 eV": 0.2}, "shares_at_the_fermi_level_percent": {"H 1s": 49, "Pd 4d": 29, "the rest": 22}, "states_at_the_fermi_level_per_eV_per_atom_of_its_element": {"Pd 4d": 0.1, "H 1s": 0.058}}, "structure": {"cell": {"a": 6.314, "c": 5.259}, "sites": [["Cs", "2c", "1/3", "2/3", 0.25], ["Pd", "2a", 0, 0, 0], ["H", "6h", 0.8872, 0.7744, 0.25]], "relaxed_in": "r²SCAN", "starting_structure": "a calculated one, made by putting other elements into a structure from the Materials Project or the Crystallography Open Database and relaxing it with the learned potential PET-OMat"}, "ground_state": {"method": "r²SCAN", "program": "our DFT code", "energy_above_hull_meV_per_atom": 34, "magnetic_order": "none"}, "notes_on_the_results": {"notes": ["Averaged over about 0.1 eV, the curve that gives the ranges' means has 0.023 at its own Fermi level, so the figures at the Fermi level depend much on how the states are smeared and sampled.", "Within 1.5 eV of the Fermi level the density of states, per eV and atom and averaged over about 0.1 eV, is highest (0.42) at +1.15 eV. It stays above half of that from +0.98 to +1.33 eV. Within 1.5 eV of the Fermi level it is lowest (0.021) at −0.05 eV.", "The remaining notes are on the crystal's structure and ground state.", "The ground state's bands, in r²SCAN, touch or overlap only slightly, and that functional can close a real gap."]}, "run_times": {"this_property": ["Our DFT code, r²SCAN single point with density of states (10 atoms, 7×7×7 k-mesh, 1,872-point k-mesh for the density of states): 10 s on 16 vCPUs (Intel Xeon)."]}}